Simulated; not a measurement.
{"formula": "MgSiO3", "space_group": "R-3", "property": "point defect", "of": {"defect": "O vacancy"}, "method": {"name": "r²SCAN supercell at one k-point, searched from several starting structures in PBEsol, corrected for its size, and set against HSE06's band edges", "program": "VASP 6.6.1, with our DFT code for the band edges and the permittivity, and pydefect 0.10.1 for the correction", "known_error": "Seven anion vacancies' levels were 0.6 eV from measured ones on average; formation energies were 0.5 eV off for Schottky and Frenkel pairs, nearly all in halides, and a like calculation of neutral oxygen vacancies was 0.8 eV off."}, "notes": ["Charges from +2 to −2 were calculated, in a supercell of 80 atoms whose images lie 9.5 Å apart. There, at one mean-value k-point, away from Γ, VASP relaxed 13 defect structures with PBEsol, and then, with r²SCAN, the best at each charge that the defect held. A relaxation stops, often at its first step in the second functional, once it is predicted to gain under 4 meV more in the first or 8 meV in the second, and that gain is counted. One that runs out of steps may have up to 50 meV left. The size correction (after Kumagai and Oba) uses a static permittivity of 9.2 to 9.3 by axis.", "The remaining notes are on the crystal's structure and ground state.", "The gap in r²SCAN is typically 20 to 30% too narrow, by our tests."], "caution": "Some of these results are doubtful; see the notes after them.", "values": {"host_band_gap_eV": 8.13, "stable_charges": [2, 1, 0, -1, -2], "transition_levels": [{"charges": "+2/+1", "above_valence_band_eV": 3.88, "below_conduction_band_eV": 4.25}, {"charges": "+1/0", "above_valence_band_eV": 4.21, "below_conduction_band_eV": 3.92}, {"charges": "0/-1", "above_valence_band_eV": 7.57, "below_conduction_band_eV": 0.57}, {"charges": "-1/-2", "above_valence_band_eV": 8.0, "below_conduction_band_eV": 0.14}], "formation_energy_with_fermi_level_at_valence_band_top_eV": {"+2": -5.61, "+1": -1.73, "0": 2.48, "-1": 10.05, "-2": 18.05}, "formation_energy_with_fermi_level_in_mid_gap_eV": 2.34, "growth_for_these_energies": {"favours_the_defect": "most", "chemical_potentials_from_elements_at_0_K_eV": {"O": -4.53}, "in_equilibrium_with": ["the phases into which the crystal would decompose, in its place", "elemental Si", "solid SiO₂ from the Materials Project"]}, "opposite_growth": {"chemical_potentials_from_elements_at_0_K_eV": {"O": -1.1}, "in_equilibrium_with": ["the phases into which the crystal would decompose, in its place", "O₂ gas at 1000 K and 1 bar"], "adds_to_formation_energy_eV": 3.43}, "unpaired_electrons": {"+2": 0, "+1": 1, "0": 0, "-1": 1, "-2": 0}, "capture_of_a_carrier": {"charge_before": 0, "captures": "hole", "zero_phonon_line_eV": 4.21, "relaxation_energy_eV": 1.85, "mean_phonon_energy_meV": 73, "huang_rhys_factor": 25.2, "classical_barrier_to_nonradiative_capture_eV": 0.76, "emission_peak_if_radiative_eV": 2.37, "emission_width_at_300_K_eV": 0.92}}, "structure": {"cell": {"a": 4.731, "c": 13.562}, "sites": [["Mg", "6c", 0, 0, 0.1404], ["Si", "6c", 0, 0, 0.3422], ["O", "18f", 0.0113, 0.3807, 0.9264]], "relaxed_in": "r²SCAN", "starting_structure": "a calculated one from the Materials Project"}, "ground_state": {"method": "r²SCAN", "program": "our DFT code", "energy_above_hull_meV_per_atom": 109, "magnetic_order": "none"}, "notes_on_the_results": {"notes": ["Aligned by the mean electrostatic potential, HSE06's valence-band top lies 0.89 eV below r²SCAN's, and its conduction-band bottom 0.16 eV above r²SCAN's, whose gap is 7.09 eV with the supercell's settings. Unless it is said below, a deep level stays put while those edges move, so its depth changes by that edge's shift.", "At a charge of +2, its 2 nearest Si (at first 1.76 to 1.83 Å away) move about 0.25 Å outwards, and its nearest Mg (at first 1.99 Å away) moves about 0.25 Å outwards. At a charge of +1, with one unpaired electron and 53% of the atoms' spin on three O and one Si, its 2 nearest Si (at first 1.76 to 1.83 Å away) move about 0.1 Å outwards, and its nearest Mg (at first 1.99 Å away) moves by under 0.05 Å on average. At a charge of 0, its 2 nearest Si (at first 1.76 to 1.83 Å away) move about 0.05 Å inwards, and its nearest Mg (at first 1.99 Å away) moves about 0.15 Å inwards. At a charge of −1, with one unpaired electron and 55% of the atoms' spin on two Si, its 2 nearest Si (at first 1.76 to 1.83 Å away) move about 0.05 Å inwards, and its nearest Mg (at first 1.99 Å away) moves about 0.4 Å inwards. At a charge of −2, its 2 nearest Si (at first 1.76 to 1.83 Å away) move about 0.1 Å inwards, and its nearest Mg (at first 1.99 Å away) moves about 0.55 Å inwards.", "These energies put the crystal 102 meV per atom above its competing phases of other formulas, so it is taken as level with them, which narrows the chemical potentials' range or fixes them.", "At a charge of 0 the defect can capture a hole from the valence-band top, which frees 4.21 eV. The atoms then move, by 1.9 amu^½ Å in mass-weighted distance, and give 1.85 eV to phonons, so the emission peaks at 2.37 eV. Of that relaxation, 0.49 eV is the correction for the cell's size, mostly for the ions' polarisation beyond it. The motion and its forces are only those within the cell. By the forces that set off that motion, the phonons' mean energy is 73 meV, and so the Huang–Rhys factor is 25. That makes the band 0.87 eV wide at half its height in the cold, and 0.92 eV at 300 K. The two states' parabolas cross 0.76 eV up, which is the classical barrier to capture without light. Any error in HSE06's gap passes into these energies. Stiff modes rule the phonons' mean energy, so the Huang–Rhys factor is a lower bound. The hole is taken from its band's edge, though by this method it first traps itself in this crystal, by 0.93 eV, which would lower the zero-phonon line by as much. In our tests in GaN, this method's emission peaks were 0.15 to 0.9 eV too low.", "That near the conduction-band bottom, and at so high a charge, (−1/−2) may not lie in the gap at all, given the error of the correction for the cell's size.", "O₂ is taken as no richer than at 1000 K and 1 bar, and all else is at 0 K. With the Fermi level less than 2.80 eV above the valence-band top its energy is below zero, so it would form until it had pushed the Fermi level back. No growth is in equilibrium with so unstable a crystal. Its own atoms' chemical potentials are on average 0.10 eV higher than those that are used, and one element's may be many times that, which would shift the formation energies, but not the levels.", "The level (−1/−2) lies inside r²SCAN's own conduction band, and would leave the gap if it moved with that edge to HSE06's. HSE06 often makes so wide a gap too narrow, by a few tenths of an eV or, in the widest, by over 2 eV, so levels may lie further from one edge or both than is given, and one just inside the true gap may be missed. The edges' error also passes into the formation energies of charged states, and of those with a shallow or localised carrier.", "The remaining notes are on the crystal's structure and ground state.", "The crystal lies 109 meV per atom above another structure of this formula, a measured one (COD 1548551) in space group P2_1/c."]}, "run_times": {"this_property": ["Our DFT code, r²SCAN single point (10 atoms, 100 k-points): 5 s on 4 vCPUs (AMD EPYC).", "Our DFT code, HSE06 single point with band energies (10 atoms, 4×4×4 k-mesh, bands at 1 k-point): 11 s on 16 vCPUs (AMD EPYC).", "Our DFT code, r²SCAN single point with band energies (10 atoms, 6×6×6 k-mesh, bands at 4 k-points): 7 s on 4 vCPUs (AMD EPYC).", "Our DFT code, r²SCAN DFPT Γ-point phonons, permittivity and Born charges with their ground state (10 atoms, 100 k-points, further k-points of its own for the field's response): 11 s on 16 vCPUs (AMD EPYC).", "pydefect, finite-size charge corrections, 16 runs: 2 to 3 s each on 4 vCPUs, summing to 37 s.", "Its runs, timed or not, include those on the perfect crystal, and any on an element, but not those behind its hull of competing phases."]}}